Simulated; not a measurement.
{"formula": "YTiB4", "space_group": "P6/mmm", "property": "electric field gradients and quadrupole couplings", "method": {"name": "r²SCAN", "program": "dft", "known_error": "In our tests on 74 crystals, 83 quadrupole couplings of various elements lay typically 10% from the measured ones, and within 25% four times in five, though small ones can be far off."}, "notes": ["The gradients are for atoms at rest. Vzz is the tensor's principal value of largest size. A coupling is the size of eQVzz/h, for the isotope's tabulated quadrupole moment Q (Stone, IAEA, INDC(NDS)-0833, 2021)."], "caution": "Some of these results are doubtful; see the notes after them.", "structure": {"cell": {"a": 3.132, "c": 7.179}, "sites": [["Y", "1a", 0, 0, 0], ["Ti", "1b", 0, 0, 0.5], ["B", "4h", "1/3", "2/3", 0.2804]], "relaxed_in": "r²SCAN", "starting_structure": "a calculated one, made by putting other elements into a structure from the Materials Project or the Crystallography Open Database and relaxing it with the learned potential PET-OMat"}, "values": {"sites": {"Y": {"Vzz_1e21_V_per_m2": -2.22, "asymmetry": 0.0}, "Ti": {"Vzz_1e21_V_per_m2": 1.25, "asymmetry": 0.0, "isotope": "49Ti", "quadrupole_coupling_size_MHz": 7.47, "highest_NQR_line_MHz": 1.6}, "B": {"Vzz_1e21_V_per_m2": 0.35, "asymmetry": 0.0, "Vzz_axis": "along c", "isotope": "11B", "quadrupole_coupling_size_MHz": 0.342, "highest_NQR_line_MHz": 0.171}}}, "ground_state": {"method": "r²SCAN", "program": "dft", "energy_above_hull_meV_per_atom": 28, "magnetic_order": "none"}, "notes_on_the_results": {"notes": ["By Löwdin's projections, B's p orbital along the axis of Vzz holds 0.90 electrons, and the two across it 0.86 each on average. These counts move charge from anions to cations, so they compare only between sites with like neighbours, and to about 0.03 electron. In our tests an imbalance of under 0.2 electron followed the gradient poorly.", "At Y and Ti, a coarser mesh of k-points may change the gradient by up to a quarter, or by 0.04 × 10²¹ V/m² where it is small."]}, "run_times": {"this_property": ["r²SCAN single point with electric field gradients, 2 runs (6 atoms): 8 s (3,600 k-points) and 13 s (8,112 k-points) on 4 vCPUs (AMD EPYC).", "r²SCAN single point (6 atoms, 1,792 k-points): 7 s on 4 vCPUs (AMD EPYC).", "Together these used 1.9 vCPU-minutes."]}}